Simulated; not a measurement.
{"formula": "TiPtSi", "space_group": "F-43m", "property": "Bader charges", "method": {"name": "r²SCAN, with Bader's analysis of the density", "program": "our DFT code", "known_error": "In our tests on over 100 crystals, our DFT code's and VASP's mean charges of an element differed by 0.01 e in the median, and by about 0.3 e at most, in perchlorates, where our DFT code's match a calculation with all the electrons."}, "notes": ["A Bader charge is not an oxidation state: in a salt it's usually smaller, and in an alloy it also counts how the atoms share the space.", "Our own script averages the atoms' charges, and gives any maximum of the density on a bond between two like atoms of a non-metal or metalloid to those atoms.", "The values leave out spin–orbit coupling.", "The remaining notes are on the crystal's structure and ground state.", "In an intermetallic compound, boride, carbide or silicide of a transition metal, the gap in r²SCAN can be too wide as well as too narrow.", "With spin–orbit coupling a gap in r²SCAN is usually too narrow, so it needn't be nearer the real one than the gap without."], "caution": "The crystal's structure or ground state is in some doubt; see the notes after the results.", "values": {"mean_charges_e": {"Ti": 1.6, "Pt": -1.92, "Si": 0.33}, "mean_basin_volumes_Å3": {"Ti": 9.9, "Pt": 24.8, "Si": 15.8}}, "structure": {"cell": {"a": 5.868}, "sites": [["Ti", "4a", 0, 0, 0], ["Pt", "4c", 0.25, 0.25, 0.25], ["Si", "4b", 0.5, 0.5, 0.5]], "relaxed_in": "r²SCAN", "starting_structure": "a calculated one from the Alexandria database"}, "ground_state": {"method": "r²SCAN", "program": "our DFT code", "energy_above_hull_meV_per_atom": 12, "magnetic_order": "none"}, "notes_on_the_results": {"notes": ["The remaining notes are on the crystal's structure and ground state.", "The crystal lies 12 meV per atom above another structure of this formula, one from the Materials Project in space group Pnma."]}, "run_times": {"this_property": ["Our DFT code, r²SCAN single point with Bader charges (3 atoms, 9×9×9 k-mesh): 4 s on 4 vCPUs (AMD EPYC)."]}}